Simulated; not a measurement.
{"material": "amorphous SiO₂/largely crystalline HfO₂ with an oxide layer of 50% Hg and 50% Sc", "family": "dipole layers between amorphous silica and largely crystalline hafnia", "design": {"dopant": "Sc", "codopant": "Hg", "share": 50}, "added_cations_1e14_per_cm2": {"Hg": 3.63, "Sc": 3.63}, "method": "Learned potentials made this structure. NEP89 quenched the two films, and PET-MAD relaxed them, and then, with every mass set to 25 u, melted the middle of the stack at 5000 K, held it at 3200 K for 4.5 ps, cooled it to 1400 K in 9 ps and then to 100 K, and relaxed it. r²SCAN at 500 eV (PAW, Γ point, dipole correction) then relaxed it for up to 12 steps, towards 0.12 eV/Å. Atoms tagged 0 stayed where the potentials put them, and those tagged 2 moved as one body. The undoped stacks' and crystalline oxides' values were calculated beforehand in the DFT code, with the same PAW files. A threshold shift is the vacuum step of a blank, which is the same stack with a layer of HfO₂, less this stack's.", "check_against_measurements": "This method missed its check: for six elements, differences between mean shifts were 0.32 V off, where 0.25 was allowed and predicting no change gives 0.44. That supports a large change's direction, and not its size. The other quantities are unchecked. No measured shift was compared for Hg. Measured with Sc alone, in other stacks: −0.05 V for a whole film of its oxide, with fixed charge taken out (Adachi et al., ECS Transactions 11(4), 157, 2007).", "limits": "There is no silicon channel, gate metal or fixed charge, and the layer was put at the interface by hand. The potentials have no explicit long-range electrostatics. PET-MAD's energies favour large dipoles more than r²SCAN's do, so it probably exaggerates differences between layers. The slab's free faces can set its gap. The melt's height is fixed by an assumed volume for each oxide, which the added thickness mostly repeats.", "note": "This is one small glass. Its step scatters from glass to glass by 0.6 to 1.2 V, depending on the layer, so only the mean of many is a prediction. A state's shares are as the DFT code divides it among the atoms, and another division would give other shares.", "zero_of_the_shifts": "The blank only adds HfO₂ to HfO₂, which should shift nothing, yet its vacuum step lies 0.26 ± 0.05 V from that of the stack with no layer, for an unknown cause. So the zero of these shifts is unsure by about that much, and those from the blank were mostly more negative than the measured ones.", "r2SCAN": {"vacuum_step_hafnia_less_silica_eV": -1.574, "slab_gap_eV": 2.495, "highest_filled_state_shares": {"Si": 0.02, "O": 0.93, "Hf": 0.02, "Sc": 0.01, "Hg": 0.03}, "lowest_empty_state_shares": {"Si": 0.01, "O": 0.45, "Hf": 0.04, "Sc": 0.02, "Hg": 0.48}, "threshold_shift_V": 0.094, "largest_force_left_eV_per_angstrom": 0.741, "dopants": {"Hg": {"effective_coordination_number": 2.23, "oxygen_bond_angstrom": 2.057, "share_of_its_oxygens_on_Si": 0.33, "share_of_its_oxygens_on_Hf": 0.67}, "Sc": {"effective_coordination_number": 4.62, "oxygen_bond_angstrom": 2.078, "share_of_its_oxygens_on_Si": 0.32, "share_of_its_oxygens_on_Hf": 0.79}}, "Si_O_Si_bridges": 40, "oxygens_on_one_Si": 16, "O_O_bonds": 0}, "structure_from_the_learned_potentials": {"cell_angstrom": [10.5, 10.5, 29.0], "elements": "Si O Si O O O O O O Si O O Si O O O Si O O O Si O O O Si O O O O O Si O Si Si Si Si Si Si O O O O O Si Si O O O Si O O Si O Si Si O O Si O Si O O O O Si O O O O O Si O O Hf O O O O O O O O Hf Hf O Hf O O Hf O O O O O O O O O Hf Hf Hf Hf Hf Hf Hf O Hf O O O O O Hf Hf Hf Hf O O O Hf O O O Hf O O O Hf O O O O O Hf Hf O O O O Hf O Hf O O Sc Hg O O Hg O O Hg Sc O O Sc O O O O Sc Hg", "tags": "001010011000010001111111000001010000111000110110110101100110010001101110211221221112112121212112221212111221111211212211222211222212122112121221111111111111111111", "positions_angstrom": [[4.132, 8.754, 5.996], [2.688, 8.373, 5.294], [10.369, 9.258, 12.803], [7.721, 10.191, 6.357], [6.764, 3.758, 15.259], [3.812, 10.216, 6.604], [1.936, 1.716, 6.114], [5.138, 2.149, 10.26], [3.355, 9.294, 11.92], [5.612, 3.394, 6.708], [0.353, 2.418, 8.204], [10.269, 0.332, 6.71], [8.254, 7.881, 8.531], [0.855, 10.322, 12.046], [8.756, 3.938, 7.966], [3.432, 5.638, 8.414], [9.342, 2.672, 8.798], [2.828, 1.174, 11.049], [1.209, 6.554, 9.917], [9.446, 2.806, 10.389], [4.316, 8.886, 10.683], [7.02, 4.509, 10.339], [6.242, 8.364, 13.745], [1.613, 5.581, 12.197], [0.407, 1.832, 6.666], [3.043, 1.366, 8.384], [9.001, 9.326, 8.514], [4.945, 4.82, 6.284], [0.233, 7.231, 5.615], [9.524, 5.601, 11.208], [9.237, 6.753, 6.054], [3.571, 7.768, 9.836], [8.638, 3.799, 6.339], [2.546, 6.866, 9.039], [3.883, 5.871, 6.859], [1.753, 7.31, 6.141], [0.497, 6.392, 11.394], [5.888, 7.321, 12.567], [4.578, 10.184, 9.754], [9.83, 2.774, 5.838], [2.514, 5.866, 5.964], [5.71, 3.415, 8.312], [2.665, 0.386, 13.812], [7.515, 0.238, 16.655], [7.04, 8.724, 6.138], [4.766, 2.057, 15.249], [0.22, 9.39, 14.445], [8.46, 1.379, 8.32], [5.57, 3.734, 9.933], [0.173, 7.806, 12.141], [4.424, 7.41, 6.884], [7.308, 3.316, 16.762], [5.634, 8.903, 5.334], [7.907, 5.819, 10.891], [2.45, 0.104, 12.246], [9.16, 6.843, 7.677], [8.917, 5.226, 5.626], [3.912, 1.167, 9.818], [7.912, 7.117, 9.888], [3.354, 1.25, 6.815], [6.888, 8.104, 7.66], [8.842, 9.704, 12.585], [7.098, 3.296, 6.042], [4.581, 2.198, 6.304], [8.854, 0.055, 7.47], [8.435, 9.867, 17.649], [5.713, 8.339, 11.258], [1.863, 7.658, 7.761], [6.927, 1.72, 13.62], [4.531, 6.501, 12.816], [5.793, 2.812, 14.258], [8.114, 7.74, 5.391], [9.187, 1.454, 23.652], [1.791, 10.224, 15.514], [8.564, 6.898, 17.545], [6.378, 1.452, 23.702], [9.188, 4.957, 23.649], [2.97, 6.642, 18.082], [1.448, 3.203, 21.89], [3.943, 8.453, 23.653], [10.369, 8.567, 19.383], [10.156, 3.938, 14.685], [9.064, 6.789, 19.473], [10.482, 10.201, 23.278], [3.344, 0.286, 17.803], [4.608, 3.532, 19.663], [3.938, 1.459, 23.648], [5.472, 5.283, 19.535], [7.815, 1.454, 22.179], [8.557, 4.172, 17.272], [3.979, 6.702, 21.693], [2.79, 8.634, 16.127], [9.194, 8.455, 23.652], [2.069, 3.128, 12.917], [2.716, 8.529, 19.964], [3.935, 4.957, 23.653], [6.377, 4.952, 23.703], [3.973, 3.21, 21.693], [4.659, 1.685, 17.188], [5.232, 6.704, 23.279], [4.291, 6.896, 19.587], [2.567, 4.955, 22.177], [1.527, 1.444, 18.341], [1.836, 4.833, 18.344], [9.766, 5.578, 16.278], [6.698, 3.204, 21.889], [10.485, 6.704, 23.274], [6.015, 3.213, 17.729], [0.613, 3.309, 18.753], [7.997, 1.448, 20.078], [0.926, 10.057, 17.411], [9.224, 3.202, 21.695], [3.526, 4.764, 12.508], [1.415, 8.151, 18.147], [7.815, 4.954, 22.178], [4.157, 10.24, 19.61], [9.227, 10.202, 21.695], [1.128, 4.954, 23.7], [0.386, 7.414, 16.594], [9.02, 10.137, 19.57], [1.128, 1.453, 23.706], [6.384, 8.455, 23.704], [6.701, 10.203, 21.887], [5.227, 3.204, 23.276], [7.964, 1.807, 16.582], [5.238, 8.588, 19.324], [6.703, 6.705, 21.892], [5.235, 10.202, 23.277], [1.451, 10.204, 21.89], [3.978, 10.2, 21.696], [0.442, 6.139, 18.902], [9.228, 6.705, 21.692], [7.142, 6.33, 12.222], [2.57, 8.455, 22.179], [2.564, 1.454, 22.179], [2.563, 1.221, 20.082], [2.954, 4.87, 20.102], [1.454, 6.706, 21.885], [1.204, 4.833, 16.438], [10.478, 3.202, 23.279], [5.117, 1.518, 19.408], [7.82, 8.454, 22.18], [1.135, 8.452, 23.702], [8.386, 4.927, 20.048], [9.224, 8.377, 15.986], [3.118, 6.779, 15.309], [4.371, 4.543, 10.642], [5.103, 3.59, 13.086], [5.957, 6.909, 16.532], [8.975, 6.755, 14.967], [1.743, 1.749, 16.159], [0.582, 2.982, 11.563], [7.169, 10.051, 13.446], [7.929, 9.994, 15.265], [5.962, 0.187, 17.004], [1.67, 3.466, 14.921], [3.134, 4.872, 14.585], [10.354, 1.082, 19.32], [3.318, 3.173, 18.091], [7.95, 8.406, 20.127], [9.233, 3.033, 19.603], [8.725, 2.774, 13.935]]}, "structure_after_r2SCAN": {"cell_angstrom": [10.5, 10.5, 29.0], "elements": "Si O Si O O O O O O Si O O Si O O O Si O O O Si O O O Si O O O O O Si O Si Si Si Si Si Si O O O O O Si Si O O O Si O O Si O Si Si O O Si O Si O O O O Si O O O O O Si O O Hf O O O O O O O O Hf Hf O Hf O O Hf O O O O O O O O O Hf Hf Hf Hf Hf Hf Hf O Hf O O O O O Hf Hf Hf Hf O O O Hf O O O Hf O O O Hf O O O O O Hf Hf O O O O Hf O Hf O O Sc Hg O O Hg O O Hg Sc O O Sc O O O O Sc Hg", "tags": "001010011000010001111111000001010000111000110110110101100110010001101110211221221112112121212112221212111221111211212211222211222212122112121221111111111111111111", "positions_angstrom": [[4.132, 8.754, 5.996], [2.688, 8.373, 5.294], [10.29, 9.177, 12.641], [7.721, 10.191, 6.357], [6.645, 3.444, 14.982], [3.812, 10.216, 6.604], [1.936, 1.716, 6.114], [5.133, 2.086, 10.229], [3.139, 9.209, 11.844], [5.612, 3.394, 6.708], [0.353, 2.418, 8.204], [10.269, 0.332, 6.71], [8.254, 7.881, 8.531], [0.701, 10.311, 11.898], [8.756, 3.938, 7.966], [3.432, 5.638, 8.414], [9.342, 2.672, 8.798], [2.772, 1.117, 10.972], [1.221, 6.51, 9.904], [9.33, 2.789, 10.388], [4.248, 8.856, 10.738], [6.935, 4.492, 10.34], [6.045, 7.975, 13.996], [1.486, 5.438, 12.167], [0.407, 1.832, 6.666], [3.043, 1.366, 8.384], [9.001, 9.326, 8.514], [4.945, 4.82, 6.284], [0.233, 7.231, 5.615], [9.443, 5.568, 11.134], [9.237, 6.753, 6.054], [3.663, 7.669, 9.865], [8.638, 3.799, 6.339], [2.546, 6.866, 9.039], [3.883, 5.871, 6.859], [1.753, 7.31, 6.141], [0.436, 6.301, 11.33], [5.727, 7.118, 12.616], [4.569, 10.126, 9.801], [9.83, 2.774, 5.838], [2.514, 5.866, 5.964], [5.71, 3.415, 8.312], [2.525, 0.34, 13.683], [7.423, -0.013, 16.345], [7.04, 8.724, 6.138], [4.604, 1.789, 14.994], [0.218, 9.25, 14.262], [8.46, 1.379, 8.32], [5.516, 3.684, 9.907], [0.143, 7.739, 12.022], [4.424, 7.41, 6.884], [7.208, 3.03, 16.484], [5.634, 8.903, 5.334], [7.833, 5.795, 10.839], [2.298, 0.068, 12.124], [9.16, 6.843, 7.677], [8.917, 5.226, 5.626], [3.903, 1.122, 9.789], [7.83, 7.133, 9.89], [3.354, 1.25, 6.815], [6.888, 8.104, 7.66], [8.737, 9.55, 12.444], [7.098, 3.296, 6.042], [4.581, 2.198, 6.304], [8.854, 0.055, 7.47], [8.316, 9.566, 17.324], [5.613, 8.46, 11.6], [1.863, 7.658, 7.761], [6.767, 1.4, 13.36], [4.375, 6.313, 12.718], [5.649, 2.514, 14.008], [8.114, 7.74, 5.391], [8.969, 1.054, 23.368], [1.868, 9.983, 15.387], [8.222, 6.635, 17.219], [6.16, 1.051, 23.418], [8.97, 4.556, 23.366], [2.758, 6.256, 17.832], [1.23, 2.802, 21.607], [3.725, 8.052, 23.369], [10.108, 8.171, 19.117], [9.998, 3.741, 14.334], [8.81, 6.383, 19.221], [10.264, 9.8, 22.995], [3.136, -0.045, 17.419], [4.404, 3.177, 19.415], [3.72, 1.058, 23.364], [5.252, 4.929, 19.218], [7.597, 1.053, 21.895], [8.426, 3.975, 16.886], [3.761, 6.301, 21.41], [2.78, 8.301, 15.828], [8.975, 8.054, 23.369], [2.014, 2.932, 12.76], [2.486, 8.167, 19.678], [3.717, 4.556, 23.37], [6.159, 4.552, 23.42], [3.754, 2.809, 21.409], [4.524, 1.391, 16.932], [5.014, 6.302, 22.995], [4.074, 6.517, 19.328], [2.348, 4.554, 21.893], [1.277, 1.094, 18.085], [1.618, 4.459, 18.091], [9.636, 5.33, 15.86], [6.48, 2.803, 21.606], [10.266, 6.303, 22.991], [5.925, 2.864, 17.454], [0.414, 2.93, 18.529], [7.762, 1.052, 19.784], [0.689, 9.595, 17.067], [9.006, 2.801, 21.412], [3.388, 4.543, 12.393], [1.203, 7.753, 17.991], [7.596, 4.553, 21.895], [3.924, 9.876, 19.311], [9.009, 9.801, 21.411], [0.91, 4.553, 23.416], [0.294, 7.009, 16.347], [8.748, 9.753, 19.309], [0.909, 1.052, 23.422], [6.166, 8.054, 23.421], [6.483, 9.802, 21.603], [5.009, 2.803, 22.993], [7.925, 1.542, 16.342], [4.966, 8.217, 18.921], [6.485, 6.304, 21.608], [5.017, 9.801, 22.993], [1.233, 9.803, 21.607], [3.759, 9.799, 21.412], [0.188, 5.771, 18.613], [9.009, 6.304, 21.409], [7.041, 6.288, 12.186], [2.352, 8.054, 21.895], [2.346, 1.053, 21.896], [2.352, 0.821, 19.774], [2.744, 4.489, 19.826], [1.236, 6.304, 21.601], [0.999, 4.481, 16.188], [10.26, 2.801, 22.995], [4.896, 1.141, 19.085], [7.601, 8.053, 21.896], [0.916, 8.051, 23.418], [8.156, 4.521, 19.745], [9.485, 8.385, 15.728], [2.95, 6.449, 15.122], [4.254, 4.443, 10.558], [4.995, 3.368, 12.872], [6.812, 7.023, 15.739], [8.906, 6.755, 14.696], [1.5, 1.473, 15.992], [0.48, 2.893, 11.483], [7.001, 9.788, 13.167], [7.851, 9.77, 14.948], [5.863, -0.08, 16.649], [1.544, 3.149, 14.736], [3.046, 4.545, 14.487], [10.112, 0.67, 19.018], [3.16, 2.855, 17.812], [7.697, 8.005, 19.823], [9.027, 2.62, 19.353], [8.577, 2.522, 13.601]]}, "run_times": ["melt and quench of 2 cells with the learned potential PET-MAD, 64 runs (162 atoms): 2,800 to 8,957 s each on 4 vCPUs (AMD EPYC, Intel Xeon).", "r²SCAN relaxation, 122 runs (162 atoms): 133 to 1,452 s each on 16 vCPUs (AMD EPYC, Intel Xeon).", "HSE06 single point, 2 runs (162 atoms): 422 to 810 s each on 16 vCPUs (AMD EPYC, Intel Xeon)."]}